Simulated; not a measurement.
{"formula": "PrMnGeO5", "space_group": "P-1", "property": "altermagnetism and spin splitting", "method": {"name": "r²SCAN+U (U = 1.7 eV on Mn)", "program": "our DFT code", "known_error": "Its classing of a given order agreed with a second analysis for all 137 antiferromagnets in our tests, so it is as sure as the calculated order and structure."}, "notes": ["The class leaves out the moments of the 4f electrons that are held in the core, and so holds only while those have no order of their own.", "The remaining notes are on the crystal's structure and ground state.", "Pr is calculated as trivalent, with its 4f electrons held in the core, so their moment and levels are left out. Its PAW file is pslibrary's, regenerated with an added f projector that was set by agreement with VASP.", "Pr's filled 4f level can really lie above the anions' bands, and narrow the gap greatly.", "In our tests on oxides, the gap in r²SCAN with a U missed measured ones by 0.5 eV on average, and was about as often too wide as too narrow.", "r²SCAN+U can choose the wrong magnetic order, or give one to a crystal that really has none."], "structure": {"cell": {"a": 5.68, "b": 5.749, "c": 6.968, "alpha": 106.29, "beta": 99.29, "gamma": 107.34}, "sites": [["Pr", "2i", 0.3498, 0.6898, 0.2202], ["Mn", "1a", 0, 0, 0], ["Mn", "1b", 0, 0, 0.5], ["Ge", "2i", 0.3033, 0.662, 0.7333], ["O", "2i", 0.0632, 0.6709, 0.8655], ["O", "2i", 0.0624, 0.9151, 0.238], ["O", "2i", 0.2675, 0.3497, 0.577], ["O", "2i", 0.3241, 0.8662, 0.5891], ["O", "2i", 0.4234, 0.258, 0.0621]], "relaxed_in": "r²SCAN+U (U = 1.7 eV on Mn)", "starting_structure": "a calculated one from the Materials Project"}, "values": {"is_altermagnet_without_4f_moments": false, "largest_spin_moment_within_a_sphere_without_4f_moments_μB": 3.31}, "ground_state": {"method": "r²SCAN+U", "program": "our DFT code", "energy_above_hull_meV_per_atom": 0, "magnetic_order_without_4f_moments": "antiferromagnetic"}, "notes_on_the_results": {"notes": ["In the calculated order, spins are parallel out to 3.48 Å, and opposed in all of the Mn1–Mn1 pairs at 5.68 Å and in all of the Mn2–Mn2 pairs at 5.68 Å. An element's sites are numbered as they come in the structure. The real crystal's pattern can be another.", "It isn't an altermagnet, since a translation takes one spin's atoms to the other's, which makes the two spins' bands the same at every k-point. None of the orders that were searched is one."]}}